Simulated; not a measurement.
{"formula": "Sr2UNpO6", "space_group": "P2_1/c", "property": "relaxed structure and formation energy", "method": {"name": "r²SCAN+U (U = 1 eV on uranium)", "program": "dft", "known_error": "On oxides and halides of Ce and uranium in our tests, it missed measured formation enthalpies by 0.04 eV per atom on average."}, "notes": ["A learned potential took the relaxation's first steps, and DFT finished it. No distortion of lower symmetry was looked for, except any that an order of spins or orbitals brings, so the crystal may be unstable against one.", "The values with spin–orbit coupling rest on a further run, with no atom moved and the spins started along c. All the others leave it out.", "The hull is built from a list of measured and predicted phases of these elements, in the same method. Most of those were relaxed by a learned potential and then loosely by DFT, which in a few left the potential's cell as it was.", "The energies of the metals with a U, and of O₂, F₂ and Cl₂, each have a shift that is fitted to measured formation enthalpies.", "A label such as O1 counts that element's sites, in the structure's order.", "Our list of phases has no other structure of this formula, so none was compared.", "A partly filled 5f shell has several states in r²SCAN, and a calculation can end in one that is up to 0.1 eV per atom above the lowest, with another gap and another ranking of the magnetic orders.", "The moments on uranium and neptunium are the spins alone, without the orbital moment, which opposes the spin and is usually as large or larger. The real moments on uranium and neptunium, and their order, may be quite different, or they may vanish.", "Uranium and neptunium have no stable isotopes, so this crystal is radioactive.", "The formation energy isn't corrected for spin–orbit coupling.", "r²SCAN+U can choose the wrong magnetic order, or give one to a crystal that really has none."], "caution": "Some of these results are doubtful; see the notes after them.", "values": {"formation_energy_eV_per_atom": -3.486, "energy_above_hull_meV_per_atom": 10, "band_gap_eV": 0.96, "gap_is_direct": true, "least_direct_gap_eV": 0.96, "density_g_per_cm3": 7.75, "volume_Å3_per_atom": 16.0, "magnetic_order": "ferromagnetic", "kind_of_order_is_decided_in_this_method": true, "net_moment_μB_per_formula_unit": 5.0, "band_gap_with_spin_orbit_eV": 0.87, "dimensions_of_bonding": 3, "is_polar": false, "nearest_neighbours_Å": {"Np–O": 2.24, "U–O": 2.25, "Sr–O": 2.5}, "neighbours": {"Sr": "8 O at 2.50 to 3.15 Å [1 more O at 3.62 Å]", "U": "6 O (4 at 2.25 and 2 at 2.29 Å) [UO₆ octahedron, angles 86 to 94°]", "Np": "6 O (2 at 2.24, 2 at 2.25 and 2 at 2.26 Å) [NpO₆ octahedron]", "O1": "1 Np at 2.24 Å, 1 U at 2.25 Å and 3 Sr (1 at 2.52, 1 at 2.89 and 1 at 3.05 Å)", "O2": "1 U at 2.25 Å, 1 Np at 2.26 Å and 3 Sr (1 at 2.53, 1 at 2.81 and 1 at 3.15 Å)", "O3": "1 Np at 2.25 Å, 1 U at 2.29 Å and 2 Sr at 2.50 and 2.61 Å"}, "shortest_distances_of_other_pairs_Å": {"Sr–U": 3.52, "Sr–Np": 3.55}, "lowest_mixture_of_other_formulas": [{"formula": "Sr2UO4", "space_group": "Pbam", "share_of_atoms": 0.49, "formation_energy_eV_per_atom": -3.373, "structure_is_from": "Alexandria"}, {"formula": "SrNpO3", "space_group": "Pnma", "share_of_atoms": 0.3, "formation_energy_eV_per_atom": -3.522, "structure_is_from": "OQMD"}, {"formula": "U3Np4O14", "space_group": "C2", "share_of_atoms": 0.21, "formation_energy_eV_per_atom": -3.748, "structure_is_by_analogy": true}], "energy_above_that_mixture_meV_per_atom": 10}, "structure": {"cell": {"a": 6.005, "b": 6.185, "c": 10.49, "beta": 124.78}, "sites": [["Sr", "4e", 0.2351, 0.0465, 0.7476], ["U", "2a", 0, 0, 0], ["Np", "2d", 0.5, 0, 0.5], ["O", "4e", 0.144, 0.2004, 0.4454], ["O", "4e", 0.2367, 0.7041, 0.4385], ["O", "4e", 0.3598, 0.0481, 0.2519]], "relaxed_in": "r²SCAN+U (U = 1 eV on uranium)", "before_relaxation": {"source": "a calculated one from the Alexandria database", "space_group": "P2_1/c", "cell": {"a": 6.039, "b": 6.176, "c": 10.52, "beta": 125.02}, "sites": [["Sr", "4e", 0.2381, 0.0439, 0.7503], ["U", "2a", 0, 0, 0], ["Np", "2d", 0.5, 0, 0.5], ["O", "4e", 0.143, 0.2087, 0.443], ["O", "4e", 0.2375, 0.7004, 0.4457], ["O", "4e", 0.3489, 0.0407, 0.2456]]}}, "notes_on_the_results": {"notes": ["Through its 8 O, Sr shares faces with 1 U and 1 Np, edges with 4 Sr, 2 U and 2 Np, and corners with 6 Sr, 1 U and 1 Np. Through its 6 O, U shares faces with 2 Sr, edges with 4 Sr, and corners with 2 Sr and 6 Np. Through its 6 O, Np shares faces with 2 Sr, edges with 4 Sr, and corners with 2 Sr and 6 U.", "The formation energy is relative to fcc Sr (ferromagnetic in r²SCAN, unlike the real metal; the moments lower that metal by about 8 meV per Sr atom), uranium's fitted energy, α-Np and O₂'s fitted energy.", "Occupations of the f shells' natural orbitals, out of 1 for each spin, with U = 1 eV on uranium: U, majority 0.99, 0.97, 0.14 × 2, 0.09, 0.06, 0.05 and minority 0.10 × 2, 0.09, 0.05, 0.04, 0.03, 0.00. These 5f orbitals are found without spin–orbit coupling, which would mix them, so the real states are combinations of them.", "The electrons with a U may settle in several states, and this is the lowest that a search found in this cell.", "The band gap is direct, at Γ. Both edges of the gap belong to the majority spin. r²SCAN puts the filled 5f levels of neptunium too high and the empty ones too low, so the real gap may be much wider than r²SCAN's, as it was by 1.5 to 2 eV in our tests of three dioxides.", "Spin–orbit coupling changes the gap by at most a third, and on average narrows the direct gaps by under a third of the least one, so the bands are taken not to be inverted by it."]}, "run_times": {"relaxation_and_ground_state": ["The learned potential PET-OMat, first guess at the structure, which DFT may not use (20 atoms): 12 s on 4 vCPUs (AMD EPYC).", "r²SCAN+U single point, 8 runs (20 atoms): from 66 s (18 k-points, spin-polarised, light settings) to 3.1 min (36 k-points, spin-polarised, light settings) on 4 vCPUs (Intel Xeon), summing to 17 min.", "r²SCAN+U single point, 23 runs (spin-polarised): from 34 s (20 atoms, 36 k-points, light settings) to 6.0 min (40 atoms, 60 k-points) on 16 vCPUs (Intel Xeon), summing to 55 min.", "r²SCAN+U search for the lowest filling of the orbitals, 2 runs (20 atoms, 8 k-points, spin-polarised, light settings): 46 s to 1.9 min each on 4 vCPUs (Intel Xeon).", "r²SCAN+U relaxation (20 atoms, 75 k-points, spin-polarised, 10 steps): 21 min on 16 vCPUs (Intel Xeon).", "r²SCAN+U single point with band energies, 3 runs (20 atoms, spin-polarised): from 56 s (36 k-points, bands at 16 k-points) to 3.0 min (120 k-points, bands at 140 k-points) on 16 vCPUs (Intel Xeon), summing to 5.8 min.", "r²SCAN+U+SOC single point with band energies, 2 runs (20 atoms, 36 k-points): 7.3 min (bands at 16 k-points) and 23 min (with a search for the band edges over many further k-points) on 16 vCPUs (Intel Xeon).", "Together these used 31 vCPU-hours."]}}